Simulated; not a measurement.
{"formula": "CaRuO3", "space_group": "Cmcm", "property": "band gap", "method": {"name": "HSE06, without phonons or spin–orbit coupling", "program": "dft", "known_error": "In our one test on a magnet of a 4d or 5d metal HSE06's gap was about 2 eV wider than the measured one, and in 44 magnetic insulators of 3d metals it missed by 0.7 eV on average."}, "notes": ["Whether the gap is direct is judged in the zone of the magnetic cell, which is twice as large as the crystal's primitive cell and folds its bands.", "The remaining notes are on the crystal's structure and ground state.", "r²SCAN can choose the wrong magnetic order, or give one to a crystal that really has none."], "caution": "Some of these results are doubtful; see the notes after them.", "values": {"band_gap_eV": 1.78, "gap_type": "indirect", "least_direct_gap_eV": 1.84}, "measured": ["Measured on CaRuO3 (Pnma): band gap 0 eV (a metal, no gap)."], "structure": {"cell": {"a": 3.132, "b": 9.772, "c": 7.289}, "sites": [["Ca", "4c", 0, 0.2499, 0.25], ["Ru", "4a", 0, 0, 0], ["O", "4c", 0, 0.929, 0.25], ["O", "8f", 0, 0.3728, 0.5514]], "relaxed_in": "r²SCAN", "starting_structure": "a calculated one from the Alexandria database"}, "ground_state": {"method": "r²SCAN", "program": "dft", "energy_above_hull_meV_per_atom": 0, "band_gap_eV": 0.39, "magnetic_order": "antiferromagnetic"}, "notes_on_the_results": {"notes": ["HSE06 can hold up moments and open a false gap in a compound of a 4d or 5d metal that is really a metal, as many ruthenates and molybdates are.", "The remaining notes are on the crystal's structure and ground state.", "The ground state leaves out spin–orbit coupling, which is strong on Ru, and can change or remove the moments, and with them the order and any gap."]}, "run_times": {"this_property": ["HSE06 single point with band energies (20 atoms, 36 k-points, bands at 5 k-points, spin-polarised): 45 s on 16 vCPUs (AMD EPYC)."]}}